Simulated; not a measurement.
{"material": "amorphous Si₆₁B₂₁P₁₈ oxide", "family": "silicate glasses and oxynitrides", "design": {"base": "Si", "second": "P", "second_percent": 18, "third": "B", "third_percent": 21, "fourth": null, "fourth_percent": 0, "nitrogen": 0}, "nominal_atomic_percent": {"B": 7.04, "O": 66.5, "P": 6.03, "Si": 20.44}, "method": "One cell of this glass, which learned potentials quenched from the melt and DFT then relaxed. One cell's values scatter about the glass's. Springs kept the hot anions from pairing. So fast a quench leaves more disorder than a real glass has, and the composition may really crystallise or unmix. VASP then calculated the cells in r²SCAN+rVV10 at one k-point, without spin. A cell counts as relaxed if no force is over 0.15 eV/Å. A learned potential proposes how the ions follow a strain or a field, and directions in which it slides are pinned. That can leave one cell's modulus a fifth too high. The moduli are Voigt's averages, an upper bound. Neighbours are counted within 1.32 times the cation's usual distance to its three nearest anions, and their means are over the cations. The mean bond length averages each kind of bond's median. The formation energy is from the elements' crystals and molecules, whose runs had their own cutoff and k-meshes, with no correction. The electrons' responses are plain r²SCAN's. The spectrum is of independent electrons on a finer mesh, with the empty bands raised by HSE06's shift. Tauc's line is fitted where α is 30,000 to 200,000 per cm, and no gap is given where it ends well below the cells' lowest transitions. The index is at 633 nm, from ε∞ in a finite field, with that spectrum's dispersion.", "check_against_measurements": {"summary": "Against measurements on dense films and bulk glasses of oxides and oxynitrides, this method's mean error, and its root-mean-square error in a change, were: density 1% low and 5% (45 cases); Young's modulus 18% low and 21% (29 cases); index 1% high and 3% (34 cases); dielectric constant κ 3% low and 37% (76 cases); Tauc gap 13% low and 23% (31 cases, and 1 with no value). Over amorphous materials of all sorts, they were 1% high and 2% for 50 bond lengths, and 1% high and 13% for 53 coordination numbers. No formation energy or thermal conductivity was compared.", "properties": {"density": {"bar": "met", "least_change_taken_as_resolved": "12%"}, "Young's modulus": {"bar": "missed, with an error in a change of 21% (23% among films), against a bar of 11% and 64% for predicting no change", "least_change_taken_as_resolved": "26%"}, "refractive index": {"bar": "missed, with an error in a change of 4.1% among films, against a bar of 3.5% and 19% for predicting no change", "least_change_taken_as_resolved": "7%"}, "dielectric constant κ": {"bar": "missed, with an error in a change of 37% (45% among films), against a bar of 15% and 90% for predicting no change", "least_change_taken_as_resolved": "45%"}, "Tauc gap": {"bar": "missed, with an error in a change of 23%, against a bar of 9% and 39% for predicting no change", "least_change_taken_as_resolved": "26%"}, "mean bond length": {"bar": "missed, with an error in a change of 2.7% among films, against a bar of 2% and 22% for predicting no change", "least_change_taken_as_resolved": "4%"}, "mean coordination number": {"bar": "missed, with an error in a change of 13% (15% among films), against a bar of 10% and 69% for predicting no change", "least_change_taken_as_resolved": "17%"}}}, "atoms_in_the_cell": {"B": 8, "O": 67, "P": 6, "Si": 20}, "density_g_per_cm3": 2.203, "youngs_modulus_gpa": 47.639, "mean_coordination": 3.794, "mean_bond_length_angstrom": 1.559, "formation_energy_ev_per_atom": -2.734, "bulk_modulus_gpa": 29.373, "shear_modulus_gpa": 19.371, "failures": [], "structure_from_the_learned_potential": {"cubic_cell_side_angstrom": 11.286, "positions_angstrom": {"B": [[1.305, 0.115, 4.13], [3.207, 4.307, 0.483], [2.129, 6.016, 6.995], [8.3, 1.628, 10.902], [3.958, 2.474, 2.015], [8.165, 5.733, 1.642], [9.176, 1.463, 4.562], [10.315, 6.55, 0.736]], "O": [[4.057, 8.403, 4.579], [4.422, 8.564, 10.871], [2.434, 8.93, 1.339], [2.371, 7.117, 10.571], [1.565, 8.723, 5.771], [5.132, 11.081, 8.15], [1.029, 1.361, 3.536], [8.702, 1.736, 0.928], [7.893, 4.414, 1.916], [6.061, 5.659, 11.158], [8.916, 4.249, 6.747], [2.11, 9.663, 10.081], [4.824, 10.303, 2.95], [0.087, 5.743, 1.063], [10.509, 9.506, 6.662], [3.694, 9.209, 7.054], [2.051, 10.467, 3.43], [8.304, 3.537, 9.018], [5.423, 10.777, 0.354], [6.144, 8.692, 7.528], [1.36, 10.594, 7.761], [7.681, 6.656, 2.511], [0.211, 9.513, 2.279], [0.513, 0.494, 9.975], [5.994, 4.27, 8.995], [3.047, 4.549, 10.451], [3.133, 6.704, 6.366], [4.542, 6.255, 9.186], [3.068, 0.69, 9.258], [3.11, 2.683, 3.152], [8.388, 10.854, 7.62], [1.321, 3.552, 4.708], [2.699, 5.191, 1.416], [1.678, 0.056, 1.096], [10.213, 9.95, 9.241], [1.225, 5.855, 3.495], [6.944, 6.565, 8.939], [10.765, 4.061, 8.519], [4.822, 1.456, 2.083], [10.34, 5.141, 4.683], [2.114, 5.78, 8.318], [5.584, 4.239, 3.089], [7.087, 2.057, 10.506], [9.341, 0.832, 3.346], [5.558, 10.306, 5.555], [8.381, 0.912, 5.5], [5.068, 2.071, 9.108], [3.779, 3.14, 0.863], [9.636, 1.995, 7.529], [9.068, 6.028, 0.668], [10.531, 7.879, 0.501], [3.714, 1.55, 6.946], [8.912, 8.972, 2.318], [0.748, 11.175, 5.312], [6.86, 9.065, 9.995], [6.674, 8.658, 3.821], [0.892, 3.533, 2.277], [9.168, 0.992, 10.049], [7.031, 1.874, 7.648], [7.328, 2.413, 3.145], [10.042, 10.515, 0.439], [7.083, 0.059, 2.221], [9.754, 2.692, 4.712], [8.625, 8.289, 8.1], [1.056, 5.619, 6.254], [6.523, 8.586, 1.215], [7.761, 4.469, 4.427]], "P": [[4.225, 1.128, 8.253], [1.613, 10.143, 1.927], [9.5, 3.508, 8.062], [1.608, 2.764, 3.414], [7.009, 3.941, 3.138], [5.918, 5.639, 9.697]], "Si": [[2.829, 8.597, 11.023], [5.827, 9.255, 11.223], [9.441, 9.654, 7.87], [3.006, 5.942, 9.641], [5.166, 9.88, 7.076], [5.501, 0.025, 1.882], [0.752, 9.967, 6.423], [5.293, 9.415, 4.219], [1.223, 5.184, 2.018], [6.684, 2.733, 9.041], [10.175, 9.211, 1.351], [3.118, 8.245, 5.894], [8.324, 1.098, 7.116], [0.656, 5.099, 4.818], [9.174, 4.129, 5.171], [7.455, 8.252, 2.469], [10.33, 11.182, 10.274], [7.126, 8.154, 8.671], [8.151, 1.247, 2.334], [1.761, 11.022, 9.271]]}}, "structure_relaxed_by_dft": {"cubic_cell_side_angstrom": 11.283, "positions_angstrom": {"B": [[1.293, 0.139, 4.12], [3.229, 4.316, 0.481], [2.085, 6.037, 6.997], [8.275, 1.643, 10.879], [3.988, 2.493, 2.02], [8.162, 5.704, 1.659], [9.204, 1.443, 4.543], [10.294, 6.547, 0.73]], "O": [[4.048, 8.411, 4.586], [4.441, 8.555, 10.874], [2.456, 8.943, 1.344], [2.374, 7.122, 10.577], [1.559, 8.75, 5.767], [5.168, 11.037, 8.195], [1.036, 1.396, 3.531], [8.641, 1.774, 0.917], [7.806, 4.403, 1.939], [5.992, 5.605, 11.156], [8.997, 4.258, 6.741], [2.118, 9.663, 10.084], [4.827, 10.303, 2.961], [0.135, 5.83, 1.054], [10.491, 9.527, 6.659], [3.696, 9.2, 7.068], [2.029, 10.474, 3.423], [8.291, 3.532, 8.974], [5.421, 10.773, 0.366], [6.144, 8.65, 7.532], [1.351, 10.591, 7.763], [7.731, 6.665, 2.516], [0.221, 9.476, 2.254], [0.524, 0.505, 9.976], [5.989, 4.274, 8.964], [3.03, 4.549, 10.445], [3.094, 6.712, 6.363], [4.523, 6.24, 9.17], [3.087, 0.674, 9.244], [3.106, 2.696, 3.135], [8.375, 10.846, 7.642], [1.345, 3.588, 4.687], [2.721, 5.202, 1.419], [1.651, 0.053, 1.096], [10.208, 9.96, 9.252], [1.24, 5.891, 3.487], [6.93, 6.561, 8.994], [10.769, 4.011, 8.572], [4.836, 1.462, 2.099], [10.34, 5.133, 4.616], [2.074, 5.801, 8.323], [5.548, 4.184, 3.181], [7.062, 2.047, 10.446], [9.362, 0.834, 3.312], [5.57, 10.294, 5.574], [8.428, 0.868, 5.486], [5.047, 2.084, 9.014], [3.837, 3.168, 0.868], [9.638, 1.986, 7.518], [9.094, 5.911, 0.689], [10.405, 7.888, 0.483], [3.73, 1.384, 6.888], [8.913, 9.01, 2.366], [0.737, 11.203, 5.307], [6.873, 9.075, 9.995], [6.666, 8.646, 3.833], [0.891, 3.568, 2.268], [9.178, 1.018, 10.052], [7.03, 1.877, 7.588], [7.334, 2.399, 3.178], [10.029, 10.537, 0.452], [7.089, 0.052, 2.223], [9.761, 2.683, 4.702], [8.633, 8.272, 8.115], [1.016, 5.631, 6.249], [6.551, 8.58, 1.215], [7.761, 4.452, 4.443]], "P": [[4.236, 1.069, 8.224], [1.608, 10.139, 1.924], [9.514, 3.49, 8.061], [1.612, 2.792, 3.397], [6.977, 3.912, 3.181], [5.885, 5.621, 9.693]], "Si": [[2.846, 8.6, 11.027], [5.842, 9.256, 11.228], [9.436, 9.647, 7.883], [2.981, 5.943, 9.636], [5.175, 9.854, 7.091], [5.503, 0.029, 1.894], [0.738, 9.991, 6.416], [5.291, 9.413, 4.231], [1.242, 5.222, 2.006], [6.667, 2.733, 8.987], [10.151, 9.225, 1.36], [3.105, 8.253, 5.898], [8.329, 1.08, 7.095], [0.657, 5.127, 4.797], [9.194, 4.125, 5.156], [7.468, 8.258, 2.488], [10.333, 11.198, 10.281], [7.131, 8.141, 8.685], [8.148, 1.25, 2.329], [1.766, 11.02, 9.268]]}}, "run_times": ["melt and quench on the learned potential PET-MAD-S 1.6 (with VASP's single points, to correct its pressure), 6 runs (96 to 104 atoms): 6,676 to 11,226 s each on 4 vCPUs (AMD EPYC).", "r²SCAN+rVV10 relaxation in VASP, 6 runs (96 to 104 atoms): 308 to 882 s each on 16 vCPUs (AMD EPYC).", "r²SCAN response to a field in VASP, 4 runs (96 to 104 atoms): 1,134 to 1,656 s each on 16 vCPUs (AMD EPYC, Intel Xeon).", "r²SCAN response to a field in VASP (again, by damped steps, as the Born charges had missed their sum rule), 4 runs (96 to 104 atoms): 1,333 to 2,253 s each on 16 vCPUs (AMD EPYC, Intel Xeon).", "r²SCAN+rVV10 force constants in VASP, 4 runs (96 to 104 atoms): 379 to 780 s each on 16 vCPUs (AMD EPYC, Intel Xeon).", "r²SCAN+rVV10 elastic constants in VASP, 6 runs (96 to 104 atoms): 854 to 1,336 s each on 16 vCPUs (AMD EPYC).", "HSE06 levels in VASP, 4 runs (96 to 104 atoms): 135 to 201 s each on 16 vCPUs (AMD EPYC, Intel Xeon).", "r²SCAN optical spectrum in VASP, 4 runs (96 to 104 atoms): 516 to 748 s each on 16 vCPUs (AMD EPYC, Intel Xeon)."]}